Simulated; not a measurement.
{"step": "Ir(CH2CHCH2)* → Ir(CH2CCH2)* + H*", "face": "Ir(211)", "about": "Part of a network of reactions for the thermal atomic layer deposition of Ir on itself. The slab was cut from the crystal at rev-vdW-DF2's lattice (a = 3.859 Å), and is 8.5 Å thick, with its lowest 50% of atoms held. It has (111) terraces three atoms wide, between (100) steps. In rev-vdW-DF2's tests of this slab with Cl, CO and an adatom, a finer k-mesh than the energies' moved an energy of adsorption by up to 0.008 eV (0.4%), a wider cell (where the site was the same) by 0.009 eV (0.5%), and more held layers by 0.02 eV (1.2%), where the percentages are of those energies' mean size.", "method": "Plane-wave PAW DFT in our DFT code. rev-vdW-DF2 made the structures and vibrations, from starts that learned potentials proposed, and r²SCAN+rVV10, optB88-vdW and RPBE are single points on those structures. optB88-vdW is close kin to rev-vdW-DF2, so their agreement shows little, and RPBE has no dispersion, so it binds large fragments too weakly. A star marks what is adsorbed. Each fragment is alone in its cell on a clean face, where a film that grows is crowded and rough. Energies are electronic, with no zero-point energy unless they say so. The slab is Ir72, with its lowest 36 atoms held, in a cell of 1.09 nm² by 25 Å, with a dipole correction. Its k-mesh is 2×2 shifted for structures and 3×3 shifted for energies, which are extrapolated from a Gaussian smearing of 0.2 eV. Each energy had a search for lower electronic states. rev-vdW-DF2's also tested for a magnet, and the other methods have spin only where it found one. Wavenumbers are with the slab held still, so by the reduced mass the stretch of a bond to one of its atoms is too low, by up to about half where that atom is much the lighter. Reactants and products are each at their lowest found, and apart, from runs that aren't among those timed here. Atoms count as bonded within 1.22 times the sum of their covalent radii plus 0.1 Å, and hollows of different stacking aren't told apart.", "search": "The learned potential PET-MAD began 18 scans and 40 guesses with the bonds half made, and refined the lowest, which it also tried at 24 other places. Another learned potential climbed from 32 copies of the lowest tops. DFT tried 3 of the lowest paths, and a lower one may exist. Moves between sites and conformers are taken to be faster than the step. One calculator jumped between all these structures, which is the likely cause of any warning on its trajectory's energy.", "known_errors": ["Against 15 barriers of small molecules on Ru, Rh, Ir and NiAl, derived from measurements (three are those of functionals that match molecular beams, one of them RPBE), the mean absolute error was 0.41 eV (46% of the mean size) in rev-vdW-DF2, 0.50 (55%) in r²SCAN+rVV10, 0.35 (39%) in optB88-vdW and 0.16 (18%) in RPBE. On average rev-vdW-DF2 put the 7 from the gas 0.56 eV (77%) too low, the 5 splittings on the surface 0.29 eV (31%) too low and the 3 recombinations 0.28 eV (22%) too high. In rev-vdW-DF2, 29 differences between them of over 0.2 eV (0.87 on average) were 58% off, and 86% had the right sign. So rev-vdW-DF2 missed our pass mark (0.2 eV and 25%, with differences under 50% off and 85% right in sign). RPBE met it. Trends between faces are barely tested. No measured case had a halogen, a precursor or a large ligand, or was on Mo or a silicide.", "In all 26 whole reactions that were checked against tabulated enthalpies (of metal halides, carbonyls and RuO₄), all four methods put the way from the gaseous precursor to the film too far uphill, by a mean 1.6 to 1.9 eV a molecule (47% to 57% of the mean size). Their spread doesn't show this error, and how it's shared among the steps is unknown.", "A random 162 steps were searched again on PET-MAD alone, about three times as hard and from another seed. In rev-vdW-DF2 its top was over 0.1 eV lower (about 14% of a typical barrier) in 24, and that much higher in 11. Only 10 of the lower ones were converged saddles that lead to the products, and those were at most 0.5 eV lower.", "As a test of the program alone, VASP made r²SCAN+rVV10 single points on the same structures for 1099 steps of smaller fragments without spin. Its barriers differed from our DFT code's by a mean 0.004 eV (0.6% of their mean size), and by at most 0.03."], "outcome": "The top is a saddle that was converged on DFT's forces, with a negative curvature along its mode. DFT relaxations from its two sides gave the structures before and after it. Those could stop at 0.05 eV/Å, so either may be a shelf and no true minimum.", "top_above_the_reactants_eV": {"rev-vdW-DF2": 0.69, "r²SCAN+rVV10": 0.67, "optB88-vdW": 0.79, "RPBE": 0.87, "range": "0.20 eV, 26% of their mean size (0.12 eV without RPBE)"}, "reaction_energy_eV": {"rev-vdW-DF2": -0.18, "r²SCAN+rVV10": -0.26, "optB88-vdW": -0.09, "RPBE": 0.01, "range": "0.27 eV, 200% of their mean size (0.17 eV without RPBE)", "signs": "too near zero to tell"}, "rates": {"about": "By transition-state theory, at kT/h over the highest in free energy of the top and the two sides, with no tunnelling, diffusion or count of equivalent paths. Where two fragments meet, a constant is per site, and is to be multiplied by both coverages. The adsorbate's atoms vibrate harmonically on a rigid slab, with imaginary modes and those under 50 cm⁻¹ raised to that, which understates the entropy of what is loosely bound.", "°C": [200, 300, 400], "forward": {"rev-vdW-DF2_zero_point_change_to_the_top_eV": -0.18, "rev-vdW-DF2_prefactor_over_the_top_at_300_°C_per_s": "3.5e+12", "log10_rate_constant_per_s": {"rev-vdW-DF2": [7.0, 8.0, 8.8], "r²SCAN+rVV10": [7.2, 8.2, 8.9], "optB88-vdW": [5.9, 7.1, 8.0], "RPBE": [5.0, 6.4, 7.4], "range": [2.2, 1.8, 1.5], "range_without_RPBE": [1.3, 1.1, 0.9]}}, "backward": {"rev-vdW-DF2_zero_point_change_to_the_top_eV": 0.0, "rev-vdW-DF2_prefactor_over_the_top_at_300_°C_per_s": "7.2e+12", "log10_rate_constant_per_s": {"rev-vdW-DF2": [3.6, 5.2, 6.4], "r²SCAN+rVV10": [2.9, 4.7, 5.9], "optB88-vdW": [3.5, 5.2, 6.3], "RPBE": [3.6, 5.3, 6.4], "range": [0.7, 0.6, 0.5], "range_without_RPBE": [0.7, 0.5, 0.5]}}}, "in_rev-vdW-DF2": {"apart": {"Ir(CH2CHCH2)*": "Ir to 5 Ir; C to 1 Ir", "Ir(CH2CCH2)*": "Ir to 5 Ir; C to 1 Ir (×2)", "H*": "H to 2 Ir"}, "along_the_path": {"before": {"eV_against_the_top_on_the_structures_mesh": -0.74, "parting_C5–H6_Å": 1.1, "bonded": "Ir to 5 Ir; C to 1 Ir (×2)"}, "top": {"eV_against_the_top_on_the_structures_mesh": 0.0, "parting_C5–H6_Å": 1.49, "bonded": "Ir to 5 Ir; C to 1 Ir (×2); H to 1 Ir"}, "after": {"eV_against_the_top_on_the_structures_mesh": -0.41, "parting_C5–H6_Å": 2.38, "bonded": "Ir to 5 Ir; C to 1 Ir (×2); H to 1 Ir"}}, "at_the_top": {"bonds_to_the_slab_Å": {"Ir1–Ir(s)": [2.58, 2.62, 2.66, 2.7, 2.73], "C5–Ir(s)": [2.06], "H6–Ir(s)": [1.69], "C7–Ir(s)": [2.14]}, "own_bonds_Å": {"Ir1–C2": 2.13, "C2–H3": 1.1, "C2–H4": 1.1, "Ir1–C5": 2.27, "C2–C5": 1.43, "C5–C7": 1.49, "C7–H8": 1.11, "C7–H9": 1.1}, "bader_charge_e": -0.09, "bader_charges_e": {"Ir1": 0.11, "C2": -0.12, "H3": 0.06, "H4": 0.05, "C5": -0.18, "H6": 0.01, "C7": -0.13, "H8": 0.04, "H9": 0.06}, "work_function_eV": {"clean": 5.53, "with_it": 4.82}, "d_band_centre_of_the_bonded_atoms_when_clean_eV": -2.07, "largest_move_of_a_slab_atom_Å": 0.13, "wavenumbers_cm-1": "798i 92 117 127 135 200 231 348 441 457 562 592 657 713 864 894 980 1020 1067 1254 1326 1396 1868 2905 2971 2982 3062", "structure_Å": "Ir1 0.00 0.00 0.79; C2 -0.93 0.00 2.71; H3 -0.71 -0.98 3.14; H4 -0.73 0.86 3.37; C5 -2.03 0.14 1.80; H6 -2.70 -1.19 1.75; C7 -3.06 1.22 1.71; H8 -3.71 1.22 2.61; H9 -2.61 2.22 1.58; Ir(s) -0.87 0.95 -1.45; Ir(s) 1.27 -0.84 -1.34; Ir(s) 1.57 1.72 -0.62; Ir(s) -0.17 -2.59 0.04; Ir(s) -2.38 -0.97 0.11; Ir(s) -4.38 0.85 0.07"}}, "run_times": ["a search for a fragment's poses with the learned potential PET-MAD (81 atoms): 958 s on 16 vCPUs (Intel Xeon).", "a search for a step's saddles with the learned potential PET-MAD (81 atoms): 825 s on 16 vCPUs (AMD EPYC).", "rev-vdW-DF2 search for a saddle and its ends in our DFT code, with the learned potential PET-MAD choosing the steps (81 atoms): 914 s on 16 vCPUs (AMD EPYC).", "rev-vdW-DF2 relaxation of a slab in our DFT code (72 atoms): 37 s on 16 vCPUs (AMD EPYC).", "rev-vdW-DF2 single point on a slab in our DFT code, with a search for lower electronic states, 3 runs (72 to 81 atoms): 23 to 484 s each on 16 vCPUs (AMD EPYC).", "r²SCAN+rVV10 single point on a slab in our DFT code, with a search for lower electronic states, 2 runs (72 to 81 atoms): 120 to 740 s each on 16 vCPUs (AMD EPYC, Intel Xeon).", "optB88-vdW single point on a slab in our DFT code, with a search for lower electronic states, 2 runs (72 to 81 atoms): 48 to 151 s each on 16 vCPUs (AMD EPYC, Intel Xeon).", "RPBE single point on a slab in our DFT code, with a search for lower electronic states, 2 runs (72 to 81 atoms): 37 to 77 s each on 16 vCPUs (AMD EPYC).", "searches for saddles and their ends with a learned potential, and not DFT (81 atoms): 29 s on one shared H100.", "rev-vdW-DF2 force constants of an adsorbate by finite differences in our DFT code, 2 runs (81 atoms): 516 to 1,004 s each on 16 vCPUs (AMD EPYC, Intel Xeon)."]}